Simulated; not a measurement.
{"formula": "ZnMnS2", "space_group": "P3m1", "property": "orbital make-up of the electronic states", "method": {"name": "r²SCAN, with Löwdin's projections of the states", "program": "our DFT code", "known_error": "In our tests on 61 crystals, our DFT code and VASP agreed within 0.05 eV on a centre and 1 point on a share nine times in ten, but another choice of orbitals often changes a share by 10 to 60% of itself, and typically moves a centre by 0.1 eV, or by 0.3 for an early metal's d and 0.7 for a metal's p."}, "notes": ["Our DFT code projects the states on free atoms' orbitals, made orthogonal by Löwdin's method, and our own script averages over energy, so counts and shares are approximate.", "A shell's centre is the mean energy of the middle 80% of its filled states, over all its element's atoms, and its marks are the means around their 10% and 90% points. Its count includes its share of the bonds, so a formally empty shell has one too.", "In our tests against measurement (in arXiv:1505.05245 and arXiv:2007.11150), r²SCAN put the d states of Zn and Cd 1.6 to 3.2 eV too high.", "Energies are from the valence-band top, and states are counted down to −12 eV, or −17 for Zn 3d and S 3p. A shell may have gaps between its marks, so its centre is a mean and needn't be a level. Weight in a distant band can pull a mark far out, and the centre too.", "The shares of the highest filled and the lowest empty state are means over any states that are degenerate with them. Those within 0.3 eV can differ, since a flatter band nearby can outweigh that state.", "The rest of the states lies in shells that aren't named, such as most elements' outer s, or in no orbital, as between the atoms. Most metals' empty p shells aren't projected on, so their neighbours' counts and shares take in part of that weight.", "The remaining notes are on the crystal's structure and ground state.", "r²SCAN can choose the wrong magnetic order, or give one to a crystal that really has none."], "caution": "The crystal's structure or ground state is in some doubt; see the notes after the results.", "structure": {"cell": {"a": 3.851, "c": 6.393}, "sites": [["Zn", "1a", 0, 0, 0], ["Mn", "1b", "1/3", "2/3", 0.4988], ["S", "1a", 0, 0, 0.6338], ["S", "1b", "1/3", "2/3", 0.1204]], "relaxed_in": "r²SCAN", "starting_structure": "a calculated one from the Materials Project"}, "values": {"filled_shells": {"Zn 3d": {"electrons_per_atom": 10.0, "centre_eV": -6.46, "lower_mark_eV": -6.7, "upper_mark_eV": -5.6}, "Mn 3d": {"electrons_per_atom": 5.3, "centre_eV": -2.34, "lower_mark_eV": -3.9, "upper_mark_eV": -0.6}, "S 3p": {"electrons_per_atom": 5.2, "centre_eV": -2.92, "lower_mark_eV": -5.3, "upper_mark_eV": -0.8}}, "shares_within_0.3_eV_of_the_valence_band_top_percent": {"S 3p": 53, "Mn 3d": 41, "Zn 3d": 1, "the rest": 4}, "shares_within_0.3_eV_of_the_conduction_band_bottom_percent": {"Mn 3d": 74, "S 3p": 4, "the rest": 22}, "shares_of_the_highest_filled_state_percent": {"S 3p": 55, "Mn 3d": 39, "Zn 3d": 1, "the rest": 4}, "shares_of_the_lowest_empty_state_percent": {"Mn 3d": 68, "S 3p": 5, "the rest": 27}}, "ground_state": {"method": "r²SCAN", "program": "our DFT code", "energy_above_hull_meV_per_atom": 17, "magnetic_order": "antiferromagnetic"}, "notes_on_the_results": {"notes": ["The remaining notes are on the crystal's structure and ground state.", "A non-collinear magnetic order, of which none was calculated, is likely to be lower.", "In its magnetic order, a distortion strains the crystal by up to 0.2% and shifts atoms by up to 0.02 Å, which is averaged out in the structure that is given.", "Without a U, the gap in r²SCAN of a compound with moments on an open d shell can be several times too narrow."]}, "run_times": {"this_property": ["Our DFT code, r²SCAN single point with density of states (16 atoms, 4×4×4 k-mesh, 648-point k-mesh for the density of states, spin-polarised): 96 s on 16 vCPUs (AMD EPYC)."]}}